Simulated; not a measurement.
{"formula": "Bi24V2O41", "space_group": "P222", "property": "effective masses", "method": {"name": "r²SCAN without spin–orbit coupling or phonons, as the bare bands' conductivity masses, averaged over each edge's carriers at 300 K", "program": "The DFT code and BoltzTraP2 26.3.1", "known_error": "Without spin–orbit coupling, masses in compounds of Tl, Pb, Bi, Po or At can be far off, and in our tests on two lead chalcogenides were about four times the measured ones or more."}, "notes": ["A carrier's mass is the harmonic mean over directions.", "The distance to the next band is the least at one k-point, among the states within 0.1 eV of the edge.", "Spin–orbit coupling on its heavy atoms can change the masses markedly.", "Values are capped at 50 mₑ. A heavier mass is only rough, and the interpolation's noise can make it far too light.", "The calculated cell is nearly 2 copies of a smaller one. That folds the bands, so the next band can be the same one, brought from another wavevector.", "The remaining notes are on the crystal's structure and ground state.", "With spin–orbit coupling a gap in r²SCAN is usually too narrow, so it needn't be nearer the real one than the gap without."], "caution": "The crystal's structure or ground state is in some doubt; see the notes after the results.", "structure": {"cell": {"a": 10.271, "b": 10.265, "c": 10.322}, "sites": [["Bi", "4u", 0.0288, 0.3191, 0.8233], ["Bi", "4u", 0.1763, 0.0274, 0.6769], ["Bi", "4u", 0.1788, 0.3234, 0.4719], ["Bi", "4u", 0.3217, 0.4812, 0.1696], ["Bi", "4u", 0.3359, 0.1663, 0.9817], ["Bi", "4u", 0.4745, 0.1791, 0.3214], ["V", "1a", 0, 0, 0], ["V", "1h", 0.5, 0.5, 0.5], ["O", "1b", 0.5, 0, 0], ["O", "4u", 0.0079, 0.2563, 0.3662], ["O", "4u", 0.0951, 0.0959, 0.0983], ["O", "4u", 0.1333, 0.4917, 0.7586], ["O", "4u", 0.2032, 0.2, 0.796], ["O", "4u", 0.2443, 0.1344, 0.5073], ["O", "4u", 0.2632, 0.3692, 0.0038], ["O", "4u", 0.2993, 0.2998, 0.2986], ["O", "4u", 0.3655, 0.0082, 0.2609], ["O", "4u", 0.4033, 0.402, 0.5946], ["O", "4u", 0.4962, 0.2479, 0.8679]], "relaxed_in": "r²SCAN", "starting_structure": "a calculated one from the Materials Project"}, "values": {"electron_mass_mₑ": 0.79, "electron_masses_by_direction_mₑ": {"along c": 0.36, "along a": 1.6, "along b": 2.4}, "electron_density_of_states_mass_mₑ": 1.1, "effective_density_of_conduction_states_at_300_K_per_cm3": 2.8e+19, "distance_to_the_next_conduction_band_eV": 0.09, "hole_mass_mₑ": 1.6, "hole_masses_by_direction_mₑ": {"along b": 0.61, "along a": 3.8, "along c": "over 50"}, "hole_density_of_states_mass_mₑ": 2.7, "effective_density_of_valence_states_at_300_K_per_cm3": 1.1e+20, "distance_to_the_next_valence_band_eV": 0.29}, "ground_state": {"method": "r²SCAN", "program": "dft", "energy_above_hull_meV_per_atom": 0, "magnetic_order": "none"}, "notes_on_the_results": {"notes": ["Holes: 0.61 mₑ along b, 3.81 along a and 95 along c, with a harmonic mean of 1.57. Their density-of-states mass, with all bands and valleys, is 2.73 mₑ. At the edge's own wavevector, the next band lies 0.46 eV lower. Among the states within 0.1 eV of the edge, that vertical distance falls to about 0.29 eV.", "The remaining notes are on the crystal's structure and ground state.", "The ground state's band edges weren't searched for again with spin–orbit coupling, so its gap with that may be too wide.", "Without spin–orbit coupling, a wide gap in r²SCAN of an oxide of Bi is typically within about 10% of the measured edge of absorption."]}, "run_times": {"this_property": ["r²SCAN single point with band energies, 7 runs (67 atoms, 3×3×3 k-mesh): from 35 s (bands at 1 k-point) to 14 min (bands at 320 k-points) on 16 vCPUs (AMD EPYC), summing to 45 min.", "BoltzTraP2, band interpolation and Boltzmann transport (67 atoms, 7 bands, 481 irreducible k-points): 6 s on 4 vCPUs (AMD EPYC).", "Together these used 12 vCPU-hours."]}}